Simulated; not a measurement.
{"what": "The least recoil energy that knocks F off a surface, as in sputtering and in the ion step of plasma atomic layer etching", "surface": "a rearranged form of amorphous SiO₂ with free OH, then modified (added HF: 1 in the cell, or 0.7 per nm²)", "kick": "It's given to the F atom, along the outward normal.", "series": "Other records change the material, its ending, the modifier, its coverage, the kicked atoms or the angle.", "method": "Born–Oppenheimer molecular dynamics in plane-wave PAW DFT, with r²SCAN in VASP, a cutoff of 400 eV and no dipole correction. It has Γ alone, Gaussian smearing of 0.08 eV, whose free energy it follows, and the PAW files F, H, O and Si.", "search": "The kicked atoms are given one common velocity, and the rest start still, at 0 K. Velocity Verlet moves them on VASP's forces, with no thermostat and a time step that keeps each move under about 0.1 Å. As bonds stretch, the electrons are solved again from spin-polarised starts, and a lower state is taken. A trial near the threshold then goes back to about where that state became the lower. The energy that it still gains is added to the outward motion of the kicked atoms and their ligands. A trial ends once the leading atom has turned back, or has come clear, with whatever it carries, by 2.5 Å more than the covalent radii's sum and at least 4 Å, or by 0.8 Å less once it's over the whole slab and pulled by under 0.2 eV/Å. One that does neither in 1.6 ps or 700 steps, or that nears the slab's next image, counts as not leaving. One that is clear counts as leaving if it has energy to spare. That is its kinetic energy along the normal, less the binding that remains and the numerical drift of the total energy, of which a hot molecule, or one with atoms that weren't kicked, is charged only its rise's share. The binding comes from the slab and the fragment calculated apart, each neutral and as it stands. Kicks are tried until one that takes it off and one that doesn't lie within 6%. That assumes that a stronger kick never does less, which can fail where the atom runs into others or can take them with it. Where that seemed likely, a weaker kick was tried too.", "limits": "This is one site and one direction, and counts only the first flight. What leaves is taken to be neutral, and the electrons stay in their lowest state that was found. Their total spin is free to change, which a real flight may be too quick for, and would then cost more. There are no vibrations, which would spread the threshold, and no spin–orbit coupling, which would lower it for a heavy open-shell atom. It isn't the ion energy at which sputtering begins, since an ion passes on only part of its energy, and that has to be turned outwards.", "check_against_measurements": "Three thresholds in r²SCAN were checked against electron-beam damage. A threshold's largest part is the energy to free an atom, which was checked by 24 elements' cohesive energies, without zero-point or spin–orbit terms. In r²SCAN those are a mean of 0.36 eV (6%) off, and the differences between elements 0.51 eV (25%), of which 94% have the right sign. The three thresholds meet the marks that were set beforehand, and those differences miss theirs, of 20%. Neither check has a surface of this sort, so it's unchecked.", "slab": "FH₉O₅₈Si₂₉, over 145 Å². The slab was cut from a glass that the learned potential PET-MAD-S 1.6 quenched from the melt, and that r²SCAN+rVV10 relaxed to zero stress. Its lower part is held, and the cut bonds there are capped with H or OH. That potential chose which silanols to condense, and annealed the top, and r²SCAN+rVV10 then chose among several forms. This is one patch of 1.5 nm² of one glass, whose sites differ from each other and from other patches'. It has strained small rings, and hollows about 5 Å deep. Its two silanols are a vicinal pair, with no hydrogen bond. One top Si is strongly flattened, and may be unusually reactive. All that, and any count in its name, describes the surface as it was first made. A further search with nothing added, on learned potentials and then in DFT, found a rearranged form, which is the start here. Its energy against the first, in eV a cell, is -2.41 in r²SCAN+rVV10, -2.19 in RPBE and -2.13 in rev-vdW-DF2. Back bonds broken: 4 Si–O. New ones: 4 Si–O. Pairs of tetrahedra that share an edge, which may be unusually reactive: 1, against 0 at first. A real surface needn't have this form. The modified layer is the lowest, in r²SCAN+rVV10 in our DFT code, of those that learned potentials proposed after 3,280 trial structures. A plasma leaves a layer that is less ordered, and often thicker. Its lattice is r²SCAN+rVV10's, from our DFT code. Its free atoms were relaxed in r²SCAN in VASP, to a largest force of 0.04 eV/Å.", "threshold_in_r²SCAN": {"eV": 8.28, "between_eV": [8.241, 8.694], "found": "where the spare energy vanishes, by interpolation", "the_F_leaves_just_above_it_as": "F", "ratio_to_the_frozen_removal_energy": 1.17}, "the_kicked_atoms": {"about": "In r²SCAN, before the kick. Bonds are judged by distance, up to 1.25 times the covalent radii's sum, but none is counted between a compound's cations, and only one for an H on a non-metal. Bader's charges scatter by about 0.1 e between like atoms.", "kicked_mass_Da": 19.0, "depth_of_the_F_under_the_highest_atom_Å": 0.0, "bonds_to_the_rest_Å": {"F–Si": [1.58]}, "Bader_charges_e": {"the_kicked_F": -0.84, "mean_of_the_atoms_that_hold_it": {"Si": 3.24}}, "the_slab's_gap_on_these_k_points_eV": 6.43}, "frozen_removal_energy": {"about": "The energy to take the kicked atoms far away with every atom frozen, theirs and the slab's, as single points on the r²SCAN structure. The slab and the free atoms are each neutral, and each the lowest that a few starting spins led to. The other methods start from r²SCAN's electronic states, and only rVV10 has long-range dispersion. Nothing relaxes, so it's more than a desorption energy.", "eV": {"r²SCAN": 7.07, "r²SCAN+rVV10": 7.1, "PBEsol": 7.39, "RPBE": 6.75, "HSE06": 6.95}, "the_methods": "agree that it costs energy", "spread_eV": 0.64, "spread_%_of_r²SCAN's": 9.1, "moments_in_r²SCAN_μB": {"free F": 1, "the slab that is left": 1.0}}, "trials_in_r²SCAN": [{"kick_eV": 8.241, "outcome": "F comes clear, but would fall back", "after_fs": 63, "steps_calculated": 51, "highest_rise_Å": 3.03, "kinetic_energy_along_the_normal_eV": 0.87, "binding_that_remains_eV": 0.85, "spare_eV": -0.06, "gained_by_changes_of_spin_state_eV": 0.01, "drift_of_the_total_energy_%_of_the_kick": 0.9}, {"kick_eV": 8.694, "outcome": "F leaves", "after_fs": 55, "steps_calculated": 44, "highest_rise_Å": 3.01, "kinetic_energy_along_the_normal_eV": 1.42, "binding_that_remains_eV": 0.77, "spare_eV": 0.56, "gained_by_changes_of_spin_state_eV": 0.02, "drift_of_the_total_energy_%_of_the_kick": 1.0}, {"kick_eV": 10.2, "outcome": "F leaves", "after_fs": 42, "steps_calculated": 38, "highest_rise_Å": 2.99, "kinetic_energy_along_the_normal_eV": 3.12, "binding_that_remains_eV": 0.55, "spare_eV": 2.49, "gained_by_changes_of_spin_state_eV": 0.01, "drift_of_the_total_energy_%_of_the_kick": 0.8}], "the_slowest_flight_that_left": {"about": "In r²SCAN, after the kick of 8.694 eV. The rise, the kinetic energy and the pull are along the normal, for the centre of mass of the kicked atoms with any ligands that hung on them, less any that have broken away. Their moment is that within the PAW spheres, which hold only part of it.", "columns": ["fs", "rise_Å", "kinetic_energy_eV", "the_cell's_potential_energy_eV", "pull_back_eV_per_Å", "moment_μB"], "rows": [[5.97, 0.53, 6.79, 1.86, 4.81, 0.0], [13.03, 1.06, 4.46, 3.97, 3.85, 0.0], [21.64, 1.58, 2.84, 5.49, 2.3, 0.33], [30.64, 2.02, 2.07, 6.2, 1.2, 0.51], [42.64, 2.54, 1.63, 6.55, 0.6, 0.57], [54.64, 3.01, 1.42, 6.82, 0.29, 0.55]], "hardest_pull_eV_per_Å": 4.81, "at_a_rise_of_Å": 0.53, "as_F_comes_clear": {"angle_from_the_normal_deg": 17, "kinetic_energy_of_its_sideways_motion_eV": 0.13, "kinetic_energy_of_the_slab_eV": 0.41, "largest_move_of_an_atom_of_the_slab_Å": 0.49}}, "least_energy_of_a_particle_that_could_give_the_kick": {"about": "By the kinematics of one elastic head-on collision, from the r²SCAN threshold. They hold only for one direct hit from behind the atom, as by an electron that has crossed a thin foil, and aren't thresholds for a plasma's ions.", "an_ion_eV": {"He": 14.4, "Ne": 8.29, "Ar": 9.48, "Kr": 13.7, "Xe": 18.7}, "an_electron_keV": 67.3}, "tests_of_the_method": {"The frozen removal energy in r²SCAN on a shifted 2×2 mesh": {"eV": 7.07, "difference_eV": 0.0, "difference_%": 0.0}, "The frozen removal energy in r²SCAN with harder or semicore PAW files at 600 eV": {"eV": 7.09, "difference_eV": 0.02, "difference_%": 0.3}}, "structure": {"about": "In Å, with atoms counted from 0.", "cell": [[12.048, 0.0, 0.0], [-0.184, 12.041, 0.0], [0.0, 0.0, 25.5]], "symbols": ["O", "Si", "Si", "Si", "O", "Si", "O", "O", "O", "O", "O", "O", "O", "O", "O", "O", "Si", "Si", "Si", "Si", "Si", "O", "O", "O", "O", "O", "H", "H", "O", "O", "H", "H", "H", "H", "Si", "Si", "O", "O", "O", "O", "Si", "O", "O", "Si", "O", "Si", "O", "Si", "O", "Si", "Si", "Si", "O", "O", "O", "Si", "Si", "O", "Si", "O", "Si", "Si", "Si", "Si", "O", "O", "O", "O", "Si", "Si", "Si", "Si", "O", "O", "O", "O", "O", "O", "O", "O", "O", "O", "O", "O", "O", "O", "O", "O", "O", "H", "O", "O", "O", "O", "H", "H", "F"], "positions": [[8.161, 3.645, 3.092], [6.606, 3.958, 3.436], [6.571, 8.685, 3.449], [0.771, 0.764, 3.654], [7.192, 10.182, 3.744], [9.444, 3.98, 4.027], [5.076, 8.57, 4.086], [7.549, 7.546, 4.092], [5.941, 2.668, 4.148], [2.237, 0.405, 4.21], [6.488, 5.182, 4.481], [9.145, 0.083, 4.704], [11.695, 0.874, 4.784], [9.067, 5.368, 4.81], [3.884, 10.753, 4.875], [9.703, 2.679, 4.951], [7.654, 6.183, 4.968], [7.948, 10.878, 5.0], [10.2, 1.178, 5.301], [4.285, 9.267, 5.312], [3.326, 0.06, 5.346], [8.806, 9.659, 5.647], [2.968, 8.441, 5.835], [6.863, 11.426, 6.101], [5.329, 9.28, 6.562], [2.308, 11.819, 6.685], [5.891, 4.253, 2.189], [6.495, 8.504, 2.0], [0.771, 2.226, 2.933], [0.269, 11.59, 2.618], [10.634, 4.226, 3.212], [2.94, 4.14, 3.884], [1.397, 2.37, 2.221], [11.44, 11.547, 2.236], [2.892, 4.316, 5.331], [5.288, 2.577, 5.643], [4.448, 1.19, 5.665], [2.847, 5.905, 5.519], [4.284, 3.789, 5.928], [7.386, 6.522, 6.514], [2.827, 7.045, 6.641], [6.377, 2.851, 6.818], [10.264, 1.08, 6.923], [9.403, 9.649, 7.141], [10.998, 9.871, 7.204], [1.239, 3.234, 7.716], [9.049, 8.216, 7.756], [7.269, 11.632, 7.689], [8.985, 3.311, 7.335], [5.076, 8.365, 7.908], [7.854, 7.157, 7.908], [7.566, 2.711, 7.886], [1.461, 6.817, 7.481], [7.708, 1.119, 8.053], [8.634, 10.809, 7.956], [2.009, 0.21, 8.177], [11.741, 10.185, 8.611], [6.212, 11.128, 8.807], [0.936, 6.024, 8.807], [0.873, 9.122, 8.934], [3.561, 10.29, 9.983], [6.485, -1.039, 10.442], [1.301, 8.465, 10.374], [10.573, 8.827, 11.003], [4.172, 7.042, 7.579], [10.634, 9.925, 9.783], [8.551, 6.055, 8.843], [1.737, 3.566, 6.201], [10.269, 2.423, 7.845], [8.928, 3.195, 10.286], [9.921, 6.008, 9.728], [8.262, 0.935, 12.148], [11.683, 3.132, 7.617], [2.837, 11.555, 9.25], [4.227, 9.239, 8.947], [7.337, -2.382, 10.847], [6.517, 7.884, 8.532], [8.565, 2.453, 11.663], [1.914, 1.845, 8.259], [7.53, 3.326, 9.399], [-0.699, 5.965, 8.917], [0.526, -0.379, 8.509], [9.66, 0.177, 12.279], [9.951, 7.375, 10.604], [1.53, 4.502, 8.711], [9.985, 2.252, 9.437], [1.535, 6.875, 10.076], [12.128, 8.618, 11.438], [7.217, 0.203, 11.135], [9.774, -0.789, 12.315], [9.67, 4.628, 10.557], [4.75, 10.872, 10.915], [2.553, 9.362, 10.873], [9.658, 9.45, 12.188], [8.702, 9.395, 11.987], [7.155, -3.158, 10.291], [7.517, 1.039, 13.541]], "held_atoms": [0, 1, 2, 3, 4, 5, 6, 7, 8, 9, 10, 11, 12, 13, 14, 15, 16, 17, 18, 19, 20, 21, 22, 23, 24, 25, 26, 27, 28, 29, 30, 31, 32, 33], "kicked_atoms": [96], "direction_of_the_kick": [0, 0, 1], "moves_of_over_0.2_Å_by_the_end_of_the_trial_at_8.694_eV": {"Si 71": [-0.06, 0.03, 0.22], "O 82": [-0.11, 0.0, 0.39], "O 88": [-0.16, -0.05, 0.46], "H 89": [-0.15, -0.01, 0.32], "F 96": [0.5, -0.08, 3.01]}}, "run_times": ["r²SCAN relaxation in VASP (97 atoms): 983 s on 16 vCPUs (AMD EPYC).", "single point in VASP (r²SCAN), 9 runs (96 to 97 atoms): 90 to 603 s each on 16 vCPUs (AMD EPYC, Intel Xeon).", "single points of a free atom or molecule in VASP, in several spin states (r²SCAN), 2 runs (1 atoms): 45 to 84 s each on 16 vCPUs (AMD EPYC).", "a leg of a r²SCAN trajectory in VASP, 6 runs (97 atoms): 1,162 to 4,733 s each on 16 vCPUs (AMD EPYC, Intel Xeon).", "single points in VASP (r²SCAN, r²SCAN+rVV10, PBEsol, RPBE), 2 runs (96 to 97 atoms): 163 to 309 s each on 16 vCPUs (AMD EPYC, Intel Xeon).", "single points of a free atom or molecule in VASP, in several spin states (r²SCAN, r²SCAN+rVV10, PBEsol, RPBE) (1 atoms): 59 s on 16 vCPUs (AMD EPYC).", "r²SCAN single point in VASP, with Bader's charges by critic2 (97 atoms): 128 s on 16 vCPUs (AMD EPYC).", "single points in VASP (r²SCAN, HSE06), 2 runs (96 to 97 atoms): 419 to 781 s each on 16 vCPUs (AMD EPYC).", "single points of a free atom or molecule in VASP, in several spin states (r²SCAN, HSE06) (1 atoms): 47 s on 16 vCPUs (AMD EPYC)."]}